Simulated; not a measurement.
{"step": "Ti(NH)Br4* → TiBr4* + NH*", "face": "TiN(100)", "about": "Part of a network of reactions for the thermal atomic layer deposition of TiN on itself. The slab was cut from the crystal at rev-vdW-DF2's lattice (a = 4.230 Å), and is 6.4 Å thick, with its lowest 50% of atoms held and N and Ti outermost. In rev-vdW-DF2 it had the lowest surface energy of 6 endings with the film's own formula, of 6 low-index faces that aren't polar, each in its smallest cell. In rev-vdW-DF2's tests of this slab with Cl, CO and an adatom, a finer k-mesh than the energies' moved an energy of adsorption by up to 0.03 eV (1.4%), a wider cell (where the site was the same) by 0.010 eV (0.5%), and more held layers by 0.12 eV (6.2%), where the percentages are of those energies' mean size. Its low work function can bring the program's warning of density in the vacuum, but 7.5 Å more vacuum moved the energies of NH₃, NH₂ and Br by under 0.001 eV (0.1% of their binding). Vibrations are taken on a rigid slab, so by the reduced mass the stretch of a bond to one of its N, other than H's, can be a quarter or more too low.", "method": "Plane-wave PAW DFT in our DFT code. rev-vdW-DF2 made the structures and vibrations, from starts that learned potentials proposed, and r²SCAN+rVV10, optB88-vdW and RPBE are single points on those structures. optB88-vdW is close kin to rev-vdW-DF2, so their agreement shows little, and RPBE has no dispersion, so it binds large fragments too weakly. A star marks what is adsorbed. Each fragment is alone in its cell on a clean face, where a film that grows is crowded and rough. Energies are electronic, with no zero-point energy unless they say so. The slab is Ti48N48, with its lowest 48 atoms held, in a cell of 1.07 nm² by 25 Å, with a dipole correction. Its k-mesh is 2×2 shifted for structures and 3×3 for energies, which are extrapolated from a Gaussian smearing of 0.2 eV. Each energy had a search for lower electronic states. rev-vdW-DF2's also tested for a magnet, and the other methods have spin only where it found one. Wavenumbers are with the slab held still, so by the reduced mass the stretch of a bond to one of its atoms is too low, by up to about half where that atom is much the lighter. Reactants and products are each at their lowest found, and apart, from runs that aren't among those timed here. For a metal complex that any cycle doses, a whole silane, H2, O2, O3 and N2O, that is only among the forms in which it lands from the gas. Atoms count as bonded within 1.22 times the sum of their covalent radii plus 0.1 Å, and hollows of different stacking aren't told apart.", "search": "The learned potential PET-MAD began 18 scans and 40 guesses with the bonds half made, and refined the lowest, which it also tried at 24 other places. Another learned potential climbed from 32 copies of the lowest tops. DFT tried 2 of the lowest paths, and a lower one may exist. Moves between sites and conformers are taken to be faster than the step. One calculator jumped between all these structures, which is the likely cause of any warning on its trajectory's energy.", "known_errors": ["Against 15 barriers of small molecules on Ru, Rh, Ir and NiAl, derived from measurements (three are those of functionals that match molecular beams, one of them RPBE), the mean absolute error was 0.41 eV (46% of the mean size) in rev-vdW-DF2, 0.50 (55%) in r²SCAN+rVV10, 0.35 (39%) in optB88-vdW and 0.16 (18%) in RPBE. On average rev-vdW-DF2 put the 7 from the gas 0.56 eV (77%) too low, the 5 splittings on the surface 0.29 eV (31%) too low and the 3 recombinations 0.28 eV (22%) too high. In rev-vdW-DF2, 29 differences between them of over 0.2 eV (0.87 on average) were 58% off, and 86% had the right sign. So rev-vdW-DF2 missed our pass mark (0.2 eV and 25%, with differences under 50% off and 85% right in sign). RPBE met it. Trends between faces are barely tested. No measured case had a halogen, a precursor or a large ligand, or was on Mo or a silicide.", "In all 26 whole reactions that were checked against tabulated enthalpies (of metal halides, carbonyls and RuO₄), all four methods put the way from the gaseous precursor to the film too far uphill, by a mean 1.6 to 1.9 eV a molecule (47% to 57% of the mean size). Their spread doesn't show this error, and how it's shared among the steps is unknown.", "A random 162 steps were searched again on PET-MAD alone, about three times as hard and from another seed. In rev-vdW-DF2 its top was over 0.1 eV lower (about 14% of a typical barrier) in 24, and that much higher in 11. Only 10 of the lower ones were converged saddles that lead to the products, and those were at most 0.5 eV lower.", "As a test of the program alone, VASP made r²SCAN+rVV10 single points on the same structures for 1099 steps of smaller fragments without spin. Its barriers differed from our DFT code's by a mean 0.004 eV (0.6% of their mean size), and by at most 0.03."], "outcome": "The top is a saddle that was converged on DFT's forces, with a negative curvature along its mode. DFT relaxations from its two sides gave the structures before and after it. Those could stop at 0.05 eV/Å, so either may be a shelf and no true minimum.", "top_above_the_reactants_eV": {"rev-vdW-DF2": 2.12, "r²SCAN+rVV10": 2.27, "optB88-vdW": 2.13, "RPBE": 2.2, "range": "0.15 eV, 7% of their mean size (0.15 eV without RPBE)"}, "reaction_energy_eV": {"rev-vdW-DF2": 0.34, "r²SCAN+rVV10": 0.34, "optB88-vdW": 0.3, "RPBE": 0.33, "range": "0.04 eV, 12% of their mean size (0.04 eV without RPBE)", "signs": "agree"}, "rates": {"about": "By transition-state theory, at kT/h over the highest in free energy of the top and the two sides, with no tunnelling, diffusion or count of equivalent paths. Where two fragments meet, a constant is per site, and is to be multiplied by both coverages. The adsorbate's atoms vibrate harmonically on a rigid slab, with imaginary modes and those under 50 cm⁻¹ raised to that, which understates the entropy of what is loosely bound.", "°C": [200, 300, 400], "forward": {"rev-vdW-DF2_zero_point_change_to_the_top_eV": -0.03, "rev-vdW-DF2_prefactor_over_the_top_at_300_°C_per_s": "4.3e+12", "log10_rate_constant_per_s": {"rev-vdW-DF2": [-9.7, -5.8, -3.0], "r²SCAN+rVV10": [-11.3, -7.1, -4.2], "optB88-vdW": [-9.8, -5.8, -3.1], "RPBE": [-10.5, -6.4, -3.6], "range": [1.6, 1.3, 1.2], "range_without_RPBE": [1.6, 1.3, 1.2]}}, "backward": {"rev-vdW-DF2_zero_point_change_to_the_top_eV": -0.02, "rev-vdW-DF2_prefactor_over_the_top_at_300_°C_per_s": "5.0e+12", "log10_rate_constant_per_s": {"rev-vdW-DF2": [-6.2, -2.9, -0.5], "r²SCAN+rVV10": [-7.7, -4.2, -1.6], "optB88-vdW": [-6.6, -3.3, -0.9], "RPBE": [-7.0, -3.6, -1.1], "range": [1.5, 1.3, 1.1], "range_without_RPBE": [1.5, 1.3, 1.1]}}}, "in_rev-vdW-DF2": {"apart": {"Ti(NH)Br4*": "Ti to 1 N and 4 Ti; Br to 1 Ti (×3); N to 1 Ti", "TiBr4*": "Ti to 1 N and 4 Ti; Br to 1 Ti (×4)", "NH*": "N to 1 Ti"}, "along_the_path": {"before": {"eV_against_the_top_on_the_structures_mesh": -2.17, "parting_Ti1–N6_Å": 1.85, "bonded": "Ti to 1 N and 4 Ti; Br to 1 Ti (×3); N to 1 Ti"}, "top": {"eV_against_the_top_on_the_structures_mesh": 0.0, "parting_Ti1–N6_Å": 3.02, "bonded": "Ti to 1 N and 4 Ti; Br to 1 Ti (×3); N to 2 Ti"}, "after": {"eV_against_the_top_on_the_structures_mesh": -1.48, "parting_Ti1–N6_Å": 5.03, "bonded": "Ti to 1 N and 4 Ti; Br to 1 Ti (×4); N to 1 Ti"}}, "at_the_top": {"bonds_to_the_slab_Å": {"Ti1–N(s)": [2.11], "Ti1–Ti(s)": [2.98, 3.14, 3.19, 3.23], "Br2–Ti(s)": [2.61], "Br3–Ti(s)": [2.63], "Br5–Ti(s)": [2.58], "N6–Ti(s)": [1.91, 2.27]}, "own_bonds_Å": {"Ti1–Br2": 2.57, "Ti1–Br3": 2.53, "Ti1–Br4": 2.44, "Ti1–Br5": 2.58, "N6–H7": 1.03}, "bader_charge_e": -1.46, "bader_charges_e": {"Ti1": 1.64, "Br2": -0.58, "Br3": -0.56, "Br4": -0.53, "Br5": -0.57, "N6": -1.21, "H7": 0.34}, "work_function_eV": {"clean": 3.17, "with_it": 5.13}, "d_band_centre_of_the_bonded_atoms_when_clean_eV": 0.79, "largest_move_of_a_slab_atom_Å": 0.3, "wavenumbers_cm-1": "210i 38 46 53 58 97 104 112 120 130 148 150 159 234 243 271 309 495 548 727 3312", "structure_Å": "Ti1 0.00 0.00 2.28; Br2 2.47 0.65 2.54; Br3 -0.56 2.44 2.64; Br4 0.22 -1.10 4.45; Br5 -2.53 -0.46 2.57; N6 1.36 -2.62 1.65; H7 1.94 -2.10 2.33; Ti(s) -0.53 2.23 0.01; Ti(s) 2.04 0.59 -0.03; Ti(s) -2.21 -0.31 0.01; Ti(s) 0.37 -2.03 0.13; N(s) -0.08 0.09 0.18; Ti(s) 2.69 -3.55 0.06"}}, "run_times": ["a search for a fragment's poses with the learned potential PET-MAD (103 atoms): 538 s on 16 vCPUs (AMD EPYC).", "a search for a step's saddles with the learned potential PET-MAD (103 atoms): 1,404 s on 16 vCPUs (Intel Xeon).", "rev-vdW-DF2 search for a saddle and its ends in our DFT code, with the learned potential PET-MAD choosing the steps (103 atoms): 785 s on 16 vCPUs (AMD EPYC).", "rev-vdW-DF2 relaxation of a slab in our DFT code (96 atoms): 72 s on 16 vCPUs (Intel Xeon).", "rev-vdW-DF2 single point on a slab in our DFT code, with a search for lower electronic states, 3 runs (96 to 103 atoms): 53 to 415 s each on 16 vCPUs (AMD EPYC, Intel Xeon).", "r²SCAN+rVV10 single point on a slab in our DFT code, with a search for lower electronic states, 2 runs (96 to 103 atoms): 141 to 150 s each on 16 vCPUs (AMD EPYC).", "optB88-vdW single point on a slab in our DFT code, with a search for lower electronic states, 2 runs (96 to 103 atoms): 53 to 67 s each on 16 vCPUs (AMD EPYC).", "RPBE single point on a slab in our DFT code, with a search for lower electronic states, 2 runs (96 to 103 atoms): 125 to 180 s each on 16 vCPUs (Intel Xeon).", "searches for saddles and their ends with a learned potential, and not DFT (103 atoms): 31 s on one shared H100.", "rev-vdW-DF2 force constants of an adsorbate by finite differences in our DFT code, 2 runs (103 atoms): 556 to 598 s each on 16 vCPUs (AMD EPYC)."]}